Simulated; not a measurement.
{"formula": "EuZn13", "space_group": "Fm-3c", "property": "orbital make-up of the electronic states", "method": {"name": "r²SCAN, with Löwdin's projections of the states", "program": "our DFT code", "known_error": "In our tests on 61 crystals, our DFT code and VASP agreed within 0.05 eV on a centre and 1 point on a share nine times in ten, but another choice of orbitals often changes a share by 10 to 60% of itself, and typically moves a centre by 0.1 eV, or by 0.3 for an early metal's d and 0.7 for a metal's p."}, "notes": ["Our DFT code projects the states on free atoms' orbitals, made orthogonal by Löwdin's method, and our own script averages over energy, so counts and shares are approximate.", "A shell's centre is the mean energy of the middle 80% of its filled states, over all its element's atoms, and its marks are the means around their 10% and 90% points. Its count includes its share of the bonds, so a formally empty shell has one too.", "In our tests against measurement (in arXiv:1505.05245 and arXiv:2007.11150), r²SCAN put the d states of Zn and Cd 1.6 to 3.2 eV too high.", "Energies are from the Fermi level, and states are counted down to −12 eV, or −17 for Eu 5d and Zn 3d. A shell may have gaps between its marks, so its centre is a mean and needn't be a level. Weight in a distant band can pull a mark far out, and the centre too.", "Densities of states are of both spins, and are converged to about 5%, except beside narrow peaks and in dips. Those at the Fermi level are averaged over about 0.1 eV, so beside a steep edge they take in its tail.", "The d shell of Eu is wide enough to take in part of the neighbours' states, so its weight in the filled states and at the Fermi level can be too high.", "These states are calculated without spin–orbit coupling, which would split Eu 4f.", "The remaining notes are on the crystal's structure and ground state.", "r²SCAN puts Eu's filled 4f levels too high, which narrows the gap of a compound of divalent Eu or closes it, and its volume can be 5% too small.", "r²SCAN can choose the wrong magnetic order in a metal."], "caution": "Some of these results are doubtful; see the notes after them.", "values": {"filled_shells": {"Eu 5d": {"electrons_per_atom": 2.6, "centre_eV": -2.86, "lower_mark_eV": -7.7, "upper_mark_eV": -0.6}, "Eu 4f": {"electrons_per_atom": 6.9, "centre_eV": -0.4, "lower_mark_eV": -0.5, "upper_mark_eV": -0.3}, "Zn 3d": {"electrons_per_atom": 10.0, "centre_eV": -8.07, "lower_mark_eV": -8.8, "upper_mark_eV": -7.5}}, "states_at_the_fermi_level_per_eV_per_atom": 0.16, "mean_states_per_eV_per_atom_in_ranges_from_the_fermi_level": {"−1.5 to 0 eV": 0.56, "−0.3 to 0 eV": 0.19, "0 to 0.3 eV": 0.23, "0 to 1.5 eV": 0.24}, "shares_at_the_fermi_level_percent": {"Eu 5d": 21, "Eu 4f": 10, "Zn 3d": 3, "the rest": 66}, "states_at_the_fermi_level_per_eV_per_atom_of_its_element": {"Eu 5d": 0.48, "Eu 4f": 0.22, "Zn 3d": 0.004}}, "structure": {"cell": {"a": 12.045}, "sites": [["Eu", "8a", 0.25, 0.25, 0.25], ["Zn", "8b", 0, 0, 0], ["Zn", "96i", 0, 0.1202, 0.1793]], "relaxed_in": "r²SCAN", "starting_structure": "a measured one from the Crystallography Open Database"}, "ground_state": {"method": "r²SCAN", "program": "our DFT code", "energy_above_hull_meV_per_atom": 1, "magnetic_order": "ferromagnetic"}, "notes_on_the_results": {"notes": ["Within 1.5 eV of the Fermi level the density of states, per eV and atom and averaged over about 0.1 eV, is highest (2.44) at −0.40 eV. It stays above half of that from −0.47 to −0.33 eV. Within 1.5 eV of the Fermi level it is lowest (0.15) at −0.10 eV.", "The rest of the states lies in shells that aren't named, such as most elements' outer s, or in no orbital, as between the atoms. At the Fermi level it is so large that the named shells are a poor description. Most metals' empty p shells aren't projected on, so their neighbours' counts and shares take in part of that weight."]}, "run_times": {"this_property": ["Our DFT code, r²SCAN single point with density of states, 2 runs (28 atoms, 10×10×10 k-mesh for the density of states, spin-polarised): 90 s (5×5×5 k-mesh) and 2.4 min (8×8×8 k-mesh) on 16 vCPUs (AMD EPYC)."]}}